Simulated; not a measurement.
{"formula": "Na4InSbO6", "space_group": "C2", "property": "spin–orbit splittings at the band edges", "method": {"name": "r²SCAN with spin–orbit coupling", "program": "dft", "known_error": "In our tests on 11 semiconductors with no atom heavier than tellurium, r²SCAN's split-off energies were typically 5% under the measured ones (in Carrier and Wei, arXiv:cond-mat/0403409), while its gaps are usually too narrow, and its spin splittings have had only one test against measurement (Sakano et al., arXiv:1205.3005)."}, "notes": ["The bands, and so the gap, were made self-consistent with spin–orbit coupling, with no atom moved.", "Coordinates of k are in the reciprocal axes of the conventional cell.", "The remaining notes are on the crystal's structure and ground state.", "The gap in r²SCAN is typically 20 to 30% too narrow, by our tests."], "structure": {"cell": {"a": 5.573, "b": 9.623, "c": 5.735, "beta": 109.36}, "sites": [["Na", "2a", 0, 0, 0], ["Na", "2a", 0, 0.318, 0], ["Na", "2a", 0, 0.6585, 0], ["Na", "2b", 0, 0.1592, 0.5], ["In", "2b", 0, 0.8264, 0.5], ["Sb", "2b", 0, 0.4918, 0.5], ["O", "4c", 0.205, 0.6475, 0.7132], ["O", "4c", 0.2263, 0.4816, 0.2902], ["O", "4c", 0.2379, 0.3484, 0.714]], "relaxed_in": "r²SCAN", "starting_structure": "a guess, made by putting other elements into another crystal's structure, and relaxing or resizing it with learned potentials"}, "values": {"r²SCAN_gap_without_the_coupling_eV": 3.12, "r²SCAN_gap_with_the_coupling_eV": 3.12, "valence_top_at": "near k = (0.33, 1, −0.33)", "conduction_bottom_at": "Γ", "valence_spin_splitting_meV": 9, "conduction_spin_splitting_meV": 0, "conduction_spin_splitting_coefficient_α_eV_Å": "under 0.05"}, "ground_state": {"method": "r²SCAN", "program": "dft", "energy_above_hull_meV_per_atom": 0, "magnetic_order": "none"}, "notes_on_the_results": {"notes": ["Without the coupling, neither edge is a threefold level that lies clear of the other bands, so no split-off energy is given.", "Spins at the valence edge: the band's two branches lie 9.0 meV apart. The edge is a valley away from the k-points at which time reversal makes them meet, so it has no linear coefficient.", "Spins at the conduction edge: the band's two branches lie within 1 meV of each other. Near Γ they have no splitting that is linear in k, or one with a coefficient under 0.05 eV Å."]}, "run_times": {"this_property": ["r²SCAN+SOC single point with band energies (12 atoms, 4×4×4 k-mesh, with a search for the band edges over many further k-points): 30 s on 16 vCPUs (Intel Xeon)."]}}